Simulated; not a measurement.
{"material": "TiAl on Cd₂SeTe(001)", "family": "semiconductors under one contact", "design": {"semiconductor": "Cd2SeTe", "face": "(001)", "contact": "TiAl"}, "name": "TiAl on Cd₂SeTe(001)", "semiconductor": "Cd2SeTe", "semiconductor_face": "(001)", "contact": "TiAl", "contact_structure": "L1₀", "contact_space_group": "P4/mmm", "spin": "none, so any magnetic order is left out", "terminating_element": null, "segregated_element": null, "method": "Periodic cells of alternating semiconductor and contact, each with two interfaces and its own orientation of the contact, which takes the strain. The learned potential PET-MAD chose each cell's endings and arrangement. Our DFT code then relaxed all but the semiconductor's middle in r²SCAN (PAW, 480 eV). A barrier joins r²SCAN's Fermi level to the bulk's HSE06 band edges through the electrostatic potential in that middle, with spin–orbit coupling in the valence edge. It and the interface energy are means of the cell's two interfaces. The interface energy is against the bulk semiconductor and the strained contact, whose strain energy is the learned potential's, at the chemical potentials given, which are in the middle of any range that is left free, and against the pure element for any added atoms. That with no reservoir has each cell at the potentials that favour it least, of those that the two crystals allow with the difference between the two mixed elements held as given. A relaxation has settled once its forces are under 0.12 eV/Å and the next step promises under 0.03 eV, or once they are under 0.35 eV/Å and two steps have gained under 0.03 eV.", "check_against_measurements": {"summary": "The calculated electron barriers were compared with 84 published values, for cleanly laid metals and a few silicides on 16 semiconductors, and their difference between two semiconductors under one contact was 0.42 eV off (root mean square), or 0.38 eV without two partly finished cases. Diamond, SiC, GaN and ZnO were then set aside, as their barriers had been 0.6 to 1.2 eV off in separate checks of changing the contact, and on the other eleven it was 0.30 eV off, against 0.58 eV for predicting none, with barriers that were 0.16 eV too low on average, and nearly 0.4 eV on ZnS, ZnTe and CdTe. The difference between two contacts on one III–V crystal was worse than predicting none, and so was that between two nitrides or other such compounds on Si or Ge. On Ge, counting a later comparison, six of the seven contacts that were calculated under 0.35 eV measure 0.49 to 0.60. The ordered alloys, InAs, GaSb, AlSb, AlP, BP, BAs, BeTe, CdSe, the polar faces of CdS, compound contacts on any of these but Si and Ge, hole barriers, interface energies and the effect of changing the face are unchecked.", "properties": {"electron barrier": {"bar": "missed, with an error in a change of 0.42 eV, against a bar of 0.40 and 1.50 for predicting no change, once two partly finished cases are counted", "least_change_taken_as_resolved": "0.45 eV"}}, "failed": {"a barrier's change between two contacts on one III–V crystal": "an error in a change of 0.22 eV, against a bar of 0.40 and 0.17 for predicting no change", "a barrier's change between two nitrides or other such compounds on Si or Ge": "an error in a change of 0.36 eV, against a bar of 0.40 and 0.26 for predicting no change"}}, "notes": ["every interface is clean and at 0 K; the search lets the outer 3 to 4 Å of each crystal mix, which for a reactive metal can take up most or all of the contact, as that may be only 11 Å thick", "the search is short and can miss the lowest arrangement, and the barriers have no image lowering or band bending", "the k-mesh is shifted to leave out the zone's centre, so states at a band's very edge aren't sampled; a negative barrier means that the Fermi level lies in the band, and its size is rough", "VASP supplied the band edges' small steps from the k-mesh to the true extrema, and the spin–orbit shift", "the two mixed elements' chemical potentials differ as the energies of formation of CdSe and CdTe do, or as nearly as the contact allows", "Cd₂SeTe is an ordered crystal, which stands for the alloy with equal parts", "a parent compound's calculated gap is 0.2 to 0.4 eV too narrow, so this crystal's is probably narrower than the real alloy's"], "caution": "Some of these results are doubtful; see the notes after them.", "electron_barrier_eV": -0.04, "hole_barrier_eV": 1.13, "hse06_band_gap_eV": 1.1, "interface_energy_J_per_m2": -0.11, "interface_energy_with_no_reservoir_J_per_m2": 0.91, "values_are": "means over the cells", "cells_without_a_result": 0, "barrier_standard_error_eV": 0.14, "barrier_standard_error_is": "from the 0.14 eV by which such a contact's cells usually scatter", "chemical_potentials_against_the_elements_eV": {"Cd": -0.55, "Se": -0.95, "Te": -0.55, "Ti": -0.45, "Al": -0.45}, "cells": [{"contact_face": "(001)", "contact_strains_percent": [1.3, 1.3], "area_angstrom2": 40.5, "formula": "Al15Cd16Se13Te9Ti19", "electron_barrier_eV": -0.04, "hole_barrier_eV": 1.13, "interface_energy_J_per_m2": -0.11, "k_mesh": [4, 4, 1], "largest_force_eV_per_angstrom": 0.114, "relaxation_settled": true, "thickest_mixed_layer_angstrom": 0.0, "contact_atoms": 34, "contact_atoms_over_3.6_angstrom_from_the_semiconductors": 20, "structure_from_the_learned_potential": {"lattice_angstrom": [[4.5, 4.501, 0.0], [-4.5, 4.501, 0.0], [0.96, -0.832, 42.255]], "species": ["Al", "Al", "Al", "Al", "Al", "Ti", "Ti", "Ti", "Ti", "Se", "Se", "Se", "Se", "Cd", "Cd", "Te", "Te", "Cd", "Cd", "Se", "Se", "Cd", "Cd", "Te", "Te", "Cd", "Cd", "Se", "Se", "Cd", "Cd", "Te", "Te", "Cd", "Cd", "Se", "Se", "Cd", "Cd", "Te", "Te", "Cd", "Cd", "Te", "Se", "Se", "Se", "Ti", "Ti", "Ti", "Ti", "Ti", "Al", "Al", "Al", "Al", "Al", "Ti", "Ti", "Ti", "Ti", "Ti", "Al", "Al", "Al", "Al", "Al", "Ti", "Ti", "Ti", "Ti", "Ti"], "cartesian_positions_angstrom": [[-1.989, 5.904, -18.344], [3.54, 4.235, -18.34], [0.878, 4.959, -18.322], [-2.741, 3.294, -18.296], [-0.086, 2.346, -18.249], [2.126, 3.155, -16.311], [-0.938, 4.437, -16.304], [2.397, 5.995, -16.277], [-3.908, 4.671, -16.08], [0.013, 6.668, -15.651], [0.064, 2.497, -15.074], [2.822, 4.497, -14.2], [-2.31, 4.532, -14.104], [2.203, 6.754, -12.691], [2.199, 2.264, -12.624], [-0.015, 6.735, -10.994], [-0.05, 2.271, -10.967], [-4.49, 4.5, -9.294], [-0.002, 4.506, -9.249], [2.26, 4.5, -7.817], [-2.26, 4.502, -7.809], [-2.25, 6.751, -6.324], [2.25, 6.751, -6.324], [0.0, 6.751, -4.631], [0.0, 2.25, -4.631], [0.0, 0.0, -2.94], [0.0, 4.501, -2.94], [2.25, 4.501, -1.47], [-2.25, 4.501, -1.47], [-2.25, 6.751, 0.0], [2.25, 6.751, 0.0], [0.0, 6.751, 1.693], [0.0, 2.25, 1.693], [0.0, 0.0, 3.384], [0.0, 4.501, 3.384], [2.25, 4.501, 4.854], [-2.25, 4.501, 4.854], [-2.25, 6.751, 6.324], [2.25, 6.751, 6.324], [-0.031, 6.584, 8.017], [0.03, 2.166, 8.049], [4.119, 4.301, 9.631], [0.312, 4.3, 9.818], [2.272, 5.792, 11.199], [0.891, 1.952, 12.259], [-0.022, 7.832, 12.259], [-0.929, 4.686, 12.273], [0.9, 5.95, 13.783], [3.547, 5.186, 13.794], [-2.81, 4.276, 13.886], [-1.746, 6.887, 13.884], [-0.011, 3.304, 14.077], [-1.88, 2.416, 15.864], [1.832, 4.231, 15.867], [-0.023, 7.821, 15.904], [-0.921, 5.146, 15.922], [0.882, 1.489, 15.934], [0.886, 6.012, 17.924], [-0.02, 3.318, 17.874], [3.567, 5.125, 17.93], [-1.813, 6.923, 17.923], [-2.73, 4.211, 17.928], [-1.805, 2.424, 19.922], [1.776, 4.205, 19.928], [0.873, 1.532, 19.929], [-0.035, 7.822, 19.925], [-0.921, 5.106, 19.922], [0.89, 6.019, 21.923], [0.006, 3.356, 21.968], [3.548, 5.154, 21.948], [-1.79, 6.872, 21.946], [-2.758, 4.188, 21.904]]}, "structure_relaxed_in_r2scan": {"lattice_angstrom": [[4.5, 4.501, 0.0], [-4.5, 4.501, 0.0], [0.971, -0.83, 42.229]], "species": ["Al", "Al", "Al", "Al", "Al", "Ti", "Ti", "Ti", "Ti", "Se", "Se", "Se", "Se", "Cd", "Cd", "Te", "Te", "Cd", "Cd", "Se", "Se", "Cd", "Cd", "Te", "Te", "Cd", "Cd", "Se", "Se", "Cd", "Cd", "Te", "Te", "Cd", "Cd", "Se", "Se", "Cd", "Cd", "Te", "Te", "Cd", "Cd", "Te", "Se", "Se", "Se", "Ti", "Ti", "Ti", "Ti", "Ti", "Al", "Al", "Al", "Al", "Al", "Ti", "Ti", "Ti", "Ti", "Ti", "Al", "Al", "Al", "Al", "Al", "Ti", "Ti", "Ti", "Ti", "Ti"], "cartesian_positions_angstrom": [[-2.004, 5.896, -18.349], [3.508, 4.24, -18.347], [0.876, 4.973, -18.334], [-2.739, 3.293, -18.308], [-0.097, 2.339, -18.237], [2.098, 3.158, -16.312], [-0.948, 4.415, -16.313], [2.399, 6.017, -16.238], [-3.918, 4.71, -16.141], [0.003, 6.683, -15.79], [0.059, 2.503, -15.011], [2.863, 4.48, -14.16], [-2.325, 4.528, -14.101], [2.238, 6.751, -12.689], [2.195, 2.253, -12.633], [-0.004, 6.725, -10.978], [-0.031, 2.274, -10.919], [-4.483, 4.49, -9.283], [0.007, 4.512, -9.225], [2.271, 4.499, -7.791], [-2.254, 4.502, -7.783], [-2.25, 6.751, -6.324], [2.25, 6.751, -6.324], [0.0, 6.751, -4.631], [0.0, 2.25, -4.631], [0.0, 0.0, -2.94], [0.0, 4.501, -2.94], [2.25, 4.501, -1.47], [-2.25, 4.501, -1.47], [-2.25, 6.751, 0.0], [2.25, 6.751, 0.0], [0.0, 6.751, 1.693], [0.0, 2.25, 1.693], [0.0, 0.0, 3.384], [0.0, 4.501, 3.384], [2.25, 4.501, 4.854], [-2.25, 4.501, 4.854], [-2.25, 6.751, 6.324], [2.25, 6.751, 6.324], [-0.032, 6.571, 8.012], [0.034, 2.145, 8.031], [4.16, 4.283, 9.664], [0.297, 4.267, 9.846], [2.281, 5.76, 11.188], [0.897, 1.974, 12.266], [0.02, 7.834, 12.292], [-0.942, 4.695, 12.298], [0.902, 5.962, 13.83], [3.545, 5.181, 13.827], [-2.816, 4.308, 13.934], [-1.731, 6.874, 13.906], [-0.014, 3.307, 14.095], [-1.874, 2.419, 15.87], [1.832, 4.227, 15.871], [-0.026, 7.822, 15.911], [-0.921, 5.151, 15.933], [0.873, 1.496, 15.947], [0.888, 6.012, 17.906], [-0.02, 3.324, 17.85], [3.559, 5.129, 17.922], [-1.811, 6.928, 17.899], [-2.73, 4.21, 17.908], [-1.805, 2.433, 19.91], [1.776, 4.206, 19.914], [0.875, 1.538, 19.915], [-0.04, 7.823, 19.91], [-0.919, 5.101, 19.907], [0.886, 6.019, 21.885], [0.013, 3.361, 21.975], [3.541, 5.156, 21.932], [-1.793, 6.882, 21.937], [-2.753, 4.19, 21.885]]}}], "notes_on_the_results": {"notes": ["in cell 1 the two interfaces together are rich in the semiconductor's anions, as the search could choose among a face's endings and add atoms; a real contact with fewer to draw on could have another barrier", "at electron barriers under 0.14 eV the Fermi level is inside r²SCAN's own conduction band, whose electrons may hold the barrier up", "a negative interface energy may mean that the two crystals gain by reacting, or may come from where a free chemical potential was put in its range. The barrier is that of the arrangements found, and another search could give a different one", "the search could add or remove atoms at the chemical potentials given, as if from a reservoir, and the interface energy includes what that gained; had the two crystals been their only source, with pure elements left over or the alloy's proportions shifted, the same cells would give 0.91 J/m², or less if those elements reacted in turn", "along (001) this ordered alloy is a stack of pure planes, and the search tried only three of each face's four endings, so which parent compound's layer meets the contact, and a surplus of up to a plane, may come from that limit or from only a slight preference"]}, "run_times": ["structure search with the learned potential PET-MAD, 2 runs (72 to 141 atoms): 510 to 713 s each on 16 vCPUs (AMD EPYC).", "r²SCAN relaxation in our DFT code (72 atoms): 45 s on 16 vCPUs (AMD EPYC).", "r²SCAN single point in our DFT code (72 atoms): 182 s on 16 vCPUs (AMD EPYC)."]}